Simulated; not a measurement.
{"fragment": "CHCHCCHCCHCH", "formula": "C7H5", "face": "η₂-CuAl(001)", "about": "Part of a network of reactions for the thermal atomic layer deposition of CuAl on itself. The slab was cut from the crystal at rev-vdW-DF2's lattice (a = 12.064, b = 4.085, c = 6.914 Å), and is 11.3 Å thick, with its lowest 70% of atoms held and Al and Cu outermost. That cell is monoclinic, with β = 124.9°. In rev-vdW-DF2 it had the lowest surface energy of 43 endings of 6 low-index faces that aren't polar, each in its smallest cell, at chemical potentials midway between those of the film's equilibria with its two neighbouring solids. In rev-vdW-DF2's tests of this slab with Cl, CO and an adatom, a finer k-mesh than the energies' moved an energy of adsorption by up to 0.02 eV (1.6%), a wider cell (where the site was the same) by 0.01 eV (1.1%), and more held layers by 0.05 eV (3.6%), where the percentages are of those energies' mean size. The film is taken to be this form of the crystal, though it may grow in another, or be amorphous.", "method": "Plane-wave PAW DFT. rev-vdW-DF2 made the structures and vibrations, from starts that learned potentials proposed, and r²SCAN+rVV10, optB88-vdW and RPBE are single points on those structures. optB88-vdW is close kin to rev-vdW-DF2, so their agreement shows little, and RPBE has no dispersion, so it binds large fragments too weakly. A star marks what is adsorbed. Each fragment is alone in its cell on a clean face, where a film that grows is crowded and rough. Energies are electronic, with no zero-point energy unless they say so. The slab is Al60Cu55, with its lowest 80 atoms held, in a cell of 1.23 nm² by 27.5 Å, with a dipole correction. Its k-mesh is 2×2 shifted for structures and 3×3 shifted for energies, which are extrapolated from a Gaussian smearing of 0.2 eV. Each energy had a search for lower electronic states. rev-vdW-DF2's also tested for a magnet, and the other methods have spin only where it found one. Free molecules and solids were relaxed in rev-vdW-DF2 too, in cells and meshes of their own, and each method has one cutoff for them and the slab. Atoms count as bonded within 1.22 times the sum of their covalent radii plus 0.1 Å, and hollows of different stacking aren't told apart. Wavenumbers are with the slab held still, so by the reduced mass the stretch of a bond to one of its atoms is too low, by up to about half where that atom is much the lighter.", "search": "The learned potential PET-MAD relaxed 112 starts, which were made by docking it at random sites. It then tried 96 changes to the lowest. Another learned potential relaxed 144 more starts. DFT relaxed 5 of the proposed structures.", "known_errors": ["Against 9 binding energies of H, O and small molecules on Ru, Rh and Ir, derived from measurements, the mean absolute error was 0.33 eV (29% of the mean size) in rev-vdW-DF2, 0.49 (43%) in r²SCAN+rVV10, 0.33 (29%) in optB88-vdW and 0.29 (25%) in RPBE. In rev-vdW-DF2, all of them were too strong. RPBE's error is mostly that of NH₃ and two alkanes, which it binds too weakly or not at all. In rev-vdW-DF2, 7 differences between them of over 0.2 eV (0.61 on average) were 25% off, and 100% had the right sign. So rev-vdW-DF2 missed our pass mark (0.2 eV and 25%, with differences under 50% off and 85% right in sign). Trends between faces are barely tested. No measured case had a halogen, a precursor or a large ligand, or was on Mo or a compound.", "A random 75 early fragments were searched again, about three times as hard and from another seed. In rev-vdW-DF2 that found a state over 0.1 eV lower (3% of a mean formation energy) in 6 of them, by at most 0.8 eV. The larger ones among them had had about 50 to 65 starts on PET-MAD, where later ones have 112."], "first_starts_that_became_something_else_on_PET-MAD": {"cyclo[C(CHCH)CHCCHCH]*": 9, "cyclo[C(CHCCHCH)CHCH]*": 4, "cyclo[CCH(CCHCH)CHCH]*": 4, "[C]1[CH][CH][CH]2[CH][C]2[CH]1*": 2, "others": 7}, "formation_energy_eV": {"reaction": "7 CH4(g) → CHCHCCHCCHCH* + 11.5 H2(g)", "rev-vdW-DF2": 8.3, "r²SCAN+rVV10": 9.49, "optB88-vdW": 8.02, "RPBE": 10.29, "range": "2.27 eV, 25% of their mean size (1.47 eV without RPBE)", "signs": "agree"}, "in_rev-vdW-DF2": {"bonded": "C to 2 Al; C to 1 Al and 1 Cu (×2); C to 1 Al", "bonds_to_the_slab_Å": {"C1–Al(s)": [2.08, 2.16], "C5–Al(s)": [2.03], "C5–Cu(s)": [2.13], "C8–Al(s)": [2.09], "C8–Cu(s)": [2.12], "C11–Al(s)": [2.0]}, "own_bonds_Å": {"C1–C3": 1.43, "C3–C5": 1.41, "C5–C6": 1.44, "C6–C8": 1.4, "C8–C9": 1.47, "C9–C11": 1.37}, "bader_charge_e": -3.17, "bader_charges_e": {"C1": -1.06, "C3": -0.03, "C5": -0.69, "C6": -0.04, "C8": -0.66, "C9": -0.05, "C11": -0.7}, "work_function_eV": {"clean": 4.09, "with_it": 3.98}, "d_band_centre_of_the_bonded_atoms_when_clean_eV": -3.45, "largest_move_of_a_slab_atom_Å": 0.71, "poses_and_their_eV_above_it_on_the_structures_mesh": [["C to 2 Al; C to 1 Al and 1 Cu (×2); C to 1 Al", 0.0], ["C to 1 Al; C to 1 Al and 1 Cu (×2); C to 2 Al", 0.01], ["C to 2 Al (×2); C to 1 Al and 1 Cu (×2)", 0.02], ["C to 2 Al; C to 1 Al and 1 Cu; C to 1 Al (×2)", 0.05], ["C to 1 Al and 1 Cu (×2); C to 2 Al; C to 1 Al", 0.17]], "structure_Å": "C1 0.00 0.00 1.67; H2 0.77 0.20 2.43; C3 -1.29 -0.21 2.24; H4 -1.38 -0.06 3.34; C5 -2.49 -0.57 1.58; C6 -3.73 -0.81 2.27; H7 -3.69 -0.85 3.37; C8 -4.97 -0.99 1.65; C9 -6.19 -1.23 2.42; H10 -6.02 -1.64 3.43; C11 -7.48 -1.02 2.01; H12 -8.25 -1.28 2.76; Al(s) 0.24 1.60 0.23; Al(s) 0.48 -1.41 0.21; Cu(s) -2.10 -1.82 -0.10; Al(s) -2.93 0.51 -0.08; Al(s) -4.63 -2.18 -0.04; Cu(s) -5.40 0.15 -0.09; Al(s) -7.97 -0.21 0.25"}, "run_times": ["a search for a fragment's poses with the learned potential PET-MAD (127 atoms): 1,079 s on 16 vCPUs (AMD EPYC).", "relaxations with a learned potential, and not DFT (127 atoms): 33 s on one shared H100.", "rev-vdW-DF2 relaxation of a slab, 6 runs (115 to 127 atoms): 108 to 272 s each on 16 vCPUs (AMD EPYC, Intel Xeon).", "rev-vdW-DF2 single point on a slab, with a search for lower electronic states, 4 runs (115 to 127 atoms): 61 to 803 s each on 16 vCPUs (AMD EPYC, Intel Xeon).", "r²SCAN+rVV10 single point on a slab, with a search for lower electronic states, 2 runs (115 to 127 atoms): 171 to 266 s each on 16 vCPUs (AMD EPYC).", "optB88-vdW single point on a slab, with a search for lower electronic states, 2 runs (115 to 127 atoms): 74 to 266 s each on 16 vCPUs (Intel Xeon).", "RPBE single point on a slab, with a search for lower electronic states, 2 runs (115 to 127 atoms): 41 to 43 s each on 16 vCPUs (AMD EPYC).", "rev-vdW-DF2 force constants of an adsorbate by finite differences in the DFT code, 2 runs (127 atoms): 764 to 1,650 s each on 16 vCPUs (AMD EPYC, Intel Xeon)."]}